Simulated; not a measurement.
{"formula": "CuAsTe", "space_group": "C2/m", "property": "plasma frequency and Fermi velocity", "method": {"name": "r²SCAN", "program": "The DFT code and BoltzTraP2 26.3.1", "known_error": "In our tests on 28 metals, its plasma frequencies missed the measured ones by 13% in the median and were mostly too high, most of all in the magnets Fe and FeSn, at 1.7 and 2.6 times the measured."}, "notes": ["BoltzTraP2 interpolated the bands from 3163 irreducible k-points. The sums over the Fermi surface are at 300 K, without spin–orbit coupling. The plasma frequency is Drude's, unscreened. All electrons are taken to have one mean free path λ, which isn't calculated. Correlations that make electrons heavier are left out."], "caution": "The crystal's structure or ground state is in some doubt; see the notes after the results.", "structure": {"cell": {"a": 6.012, "b": 12.913, "c": 3.99, "beta": 109.35}, "sites": [["Cu", "4g", 0, 0.1562, 0], ["As", "4i", 0.1392, 0, 0.8136], ["Te", "4h", 0, 0.2802, 0.5]], "relaxed_in": "r²SCAN", "starting_structure": "a calculated one from the Alexandria database"}, "values": {"plasma_frequency_eV": 2.82, "rms_fermi_velocity_1e5_m_per_s": 4.61, "resistivity_times_mean_free_path_1e-16_ohm_m2": 34.8, "lowest_plasma_frequency_eV": 1.55, "highest_plasma_frequency_eV": 4.25, "resistivity_times_mean_free_path_along_best_axis_1e-16_ohm_m2": 18.0, "resistivity_times_mean_free_path_along_worst_axis_1e-16_ohm_m2": 79.8}, "ground_state": {"method": "r²SCAN", "program": "dft", "energy_above_hull_meV_per_atom": 103, "magnetic_order": "none"}, "notes_on_the_results": {"notes": ["The plasma frequency is 4.25 eV at 4° from a, 1.84 at 4° from the normal to the ab plane and 1.55 along b, with a root mean square of 2.82. On their own k-mesh, these sums have 0.35 states per eV and atom at the Fermi level.", "The resistivity times λ is 18.0 × 10⁻¹⁶ Ω m² at 8° from a, 54.9 at 8° from the normal to the ab plane and 79.8 along b, with a harmonic mean of 34.8.", "The remaining notes are on the crystal's structure and ground state.", "The crystal lies 103 meV per atom above another structure of this formula, one from the Materials Project in space group Pnma."]}, "run_times": {"this_property": ["r²SCAN single point with band energies, 8 runs (6 atoms, 375 k-points): from 9 s (bands at 320 k-points) to 23 s (bands at 1,581 k-points) on 16 vCPUs (AMD EPYC), summing to 2.0 min.", "BoltzTraP2, band interpolation and Boltzmann transport, 3 runs (6 atoms, 4 bands): from 7 s (172 irreducible k-points) to 10 s (1,177 irreducible k-points) on 4 vCPUs (AMD EPYC), summing to 24 s.", "BoltzTraP2, band interpolation and Boltzmann transport (6 atoms, 4 bands, 3,163 irreducible k-points): 28 s on 32 vCPUs (AMD EPYC).", "Together these used 49 vCPU-minutes."]}}